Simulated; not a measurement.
{"formula": "CaNi4SbAs2", "space_group": "P4/mmm", "property": "relaxed structure and formation energy", "method": {"name": "r²SCAN", "program": "dft", "known_error": "On compounds other than oxides and halides in our tests, it missed measured formation enthalpies by 0.06 eV per atom and volumes by 1.6% on average. Its competing phases and elements may have used any of our builds. Put on one zero, their energies agreed within 0.13 meV per atom in nine of ten, but about one magnetic run in fifty ended in another state."}, "notes": ["A learned potential took the relaxation's first steps, and DFT finished it. No distortion of lower symmetry was looked for, except any that an order of spins or orbitals brings, so the crystal may be unstable against one.", "The values with spin–orbit coupling rest on a further run, with no atom moved. All the others leave it out.", "The hull is built from a list of measured and predicted phases of these elements, in the same method. Most of those were relaxed by a learned potential and then loosely by DFT, which in a few left the potential's cell as it was.", "In our tests the cohesive energies of 22 transition metals missed by 0.4 eV per atom on average, and a compound carries its elements' errors in proportion.", "The states at the Fermi level are averaged over about 0.1 eV.", "Our list of phases has no other structure of this formula, so none was compared."], "structure": {"cell": {"a": 4.096, "c": 7.718}, "sites": [["Ca", "1a", 0, 0, 0], ["Ni", "4i", 0, 0.5, 0.3099], ["Sb", "1b", 0, 0, 0.5], ["As", "2h", 0.5, 0.5, 0.1686]], "relaxed_in": "r²SCAN", "before_relaxation": {"source": "a calculated one from the Alexandria database", "space_group": "P4/mmm", "cell": {"a": 4.13, "c": 7.802}, "sites": [["Ca", "1a", 0, 0, 0], ["Ni", "4i", 0, 0.5, 0.3098], ["Sb", "1b", 0, 0, 0.5], ["As", "2h", 0.5, 0.5, 0.1675]]}}, "values": {"formation_energy_eV_per_atom": -0.455, "energy_above_hull_meV_per_atom": 85, "cohesive_energy_eV_per_atom": 4.08, "band_gap_eV": 0.0, "states_at_fermi_level_per_eV_per_atom": 0.62, "unenhanced_sommerfeld_coefficient_mJ_per_K2_per_mol_of_atoms": 1.46, "density_g_per_cm3": 7.01, "volume_Å3_per_atom": 16.18, "magnetic_order": "none", "formation_energy_with_spin_orbit_eV_per_atom": -0.454, "band_gap_with_spin_orbit_eV": 0.0, "states_at_fermi_level_with_spin_orbit_per_eV_per_atom": 0.62, "dimensions_of_bonding": 3, "is_polar": false, "nearest_neighbours_Å": {"Ni–As": 2.32, "Ni–Sb": 2.52, "Ca–Ni": 3.15}, "neighbours": {"Ca": "8 Ni at 3.15 Å and 8 As at 3.18 Å", "Ni": "2 As at 2.32 Å, 2 Sb at 2.52 Å, 5 Ni (4 at 2.90 and 1 at 2.93 Å) and 2 Ca at 3.15 Å", "Sb": "8 Ni at 2.52 Å [cube]", "As": "4 Ni at 2.32 Å, 1 As at 2.60 Å and 4 Ca at 3.18 Å"}, "shortest_distances_of_other_pairs_Å": {"Ca–Sb": 3.86}, "lowest_mixture_of_other_formulas": [{"formula": "CaNi3As2", "space_group": "C2/m", "share_of_atoms": 0.75, "formation_energy_eV_per_atom": -0.635, "structure_is_from": "Alexandria"}, {"formula": "NiSb", "space_group": "P6_3/mmc", "share_of_atoms": 0.25, "formation_energy_eV_per_atom": -0.255, "structure_is_from": "the Materials Project"}], "energy_above_that_mixture_meV_per_atom": 85}, "notes_on_the_results": {"notes": ["Through its 8 As, Ca shares faces with 4 Ca, and edges with 4 Ca. That count leaves out Ni and Sb.", "The formation energy is relative to fcc Ca, ferromagnetic fcc Ni, rhombohedral Sb and black As (not its usual form).", "No lower state came from starting with parallel or opposed spins."]}, "run_times": {"relaxation_and_ground_state": ["The learned potential PET-OMat, first guess at the structure, which DFT may not use (8 atoms): 9 s on 4 vCPUs (AMD EPYC).", "r²SCAN single point, 11 runs: from 8 s (8 atoms, 288 k-points, light settings) to 48 s (8 atoms, 648 k-points) on 4 vCPUs (Intel Xeon), summing to 3.9 min.", "r²SCAN single point (16 atoms, 144 k-points, spin-polarised, light settings): 7 s on 16 vCPUs (AMD EPYC).", "r²SCAN relaxation (8 atoms, 294 k-points, 5 steps): 24 s on 4 vCPUs (Intel Xeon).", "r²SCAN single point with band energies (8 atoms, 384 k-points, bands at 160 k-points): 26 s on 4 vCPUs (Intel Xeon).", "r²SCAN single point with density of states (8 atoms, 144 k-points, 1,152-point k-mesh for the density of states): 22 s on 4 vCPUs (Intel Xeon).", "r²SCAN+SOC single point with density of states (8 atoms, 144 k-points, 1,152-point k-mesh for the density of states): 20 s on 16 vCPUs (AMD EPYC).", "Together these used 28 vCPU-minutes."]}}